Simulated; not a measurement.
{"formula": "Ba3Sr4Sn4", "space_group": "Immm", "property": "Bader charges", "method": {"name": "r²SCAN, with Bader's analysis of the density", "program": "our DFT code", "known_error": "In our tests on over 100 crystals, our DFT code's and VASP's mean charges of an element differed by 0.01 e in the median, and by about 0.3 e at most, in perchlorates, where our DFT code's match a calculation with all the electrons."}, "notes": ["Sites are numbered by element in the order of the structure's list, and are given only where an element's atoms differ by 0.05 e or more.", "A Bader charge is not an oxidation state: in a salt it's usually smaller, and in an alloy it also counts how the atoms share the space.", "Our own script averages the atoms' charges, and gives any maximum of the density on a bond between two like atoms of a non-metal or metalloid to those atoms.", "The values leave out spin–orbit coupling."], "caution": "The crystal's structure or ground state is in some doubt; see the notes after the results.", "values": {"mean_charges_e": {"Ba": 1.17, "Sr": 1.26, "Sn": -2.14}, "charges_of_unlike_sites_e": {"Ba1": 1.31, "Ba2": 1.1, "Sn1": -1.79, "Sn2": -2.5}, "mean_basin_volumes_Å3": {"Ba": 34.9, "Sr": 23.9, "Sn": 62.2}}, "structure": {"cell": {"a": 5.522, "b": 8.72, "c": 18.664}, "sites": [["Ba", "2a", 0, 0, 0], ["Ba", "4j", 0.5, 0, 0.3961], ["Sr", "8l", 0, 0.2856, 0.3262], ["Sn", "4h", 0, 0.1749, 0.5], ["Sn", "4i", 0, 0, 0.2065]], "relaxed_in": "r²SCAN", "starting_structure": "a calculated one from the Alexandria database"}, "ground_state": {"method": "r²SCAN", "program": "our DFT code", "energy_above_hull_meV_per_atom": 47, "magnetic_order": "none"}, "notes_on_the_results": {"notes": ["The remaining notes are on the crystal's structure and ground state.", "In r²SCAN, a gap as narrow as this crystal's is often half the real one, or less."]}, "run_times": {"this_property": ["Our DFT code, r²SCAN single point with Bader charges (11 atoms, 96 k-points): 26 s on 4 vCPUs (AMD EPYC)."]}}